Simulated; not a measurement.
{"formula": "Ba4Ti3O10", "space_group": "Fmm2", "property": "point defect", "of": {"defect": "K on Ba's site", "site": ["Ba", "8c", 0, 0.2016, 0.0016]}, "method": {"name": "DD-RSH-CAM supercell at one k-point, with the atoms held where r²SCAN left them after a search in PBEsol, and corrected for its size", "program": "VASP 6.6.1, with our DFT code for the band gap and the permittivities, and pydefect 0.10.1 for the correction", "known_error": "Four deep acceptors' levels were 0.4 to 1.2 eV deeper than measured."}, "notes": ["VASP then ran DD-RSH-CAM on three of the defect's structures and on the perfect cell, with the atoms held. Those are the states that were stable in r²SCAN or might become so, and the hybrid hasn't tested any other charge. The valence-band top is the perfect cell's highest level, moved by r²SCAN's step from its k-point to the true top, and the gap of 5.0 eV is DD-RSH-CAM's by our DFT code. DD-RSH-CAM's share of exact exchange falls from 100% at short range to 20% at long range, which is the inverse of the crystal's electronic permittivity, and is half way between at 0.3 Å. Where a band edge is made of d levels whose shell isn't full, DD-RSH-CAM's gap can be far too wide: by 1 to 3 eV in the monoxides from MnO to NiO (Liu et al., 2020, J. Phys.: Condens. Matter 32, 015502). In our tests it is 0.7 eV too wide in TiO₂, whose shell is empty, and in LiCoO₂, whose cobalt has no moment, it is 6.5 eV where HSE06 gives 4.2.", "This K has no valence electron left to give once the defect's charge is −1, so at +1 the further holes are on the host's atoms. Only the nearest neighbours are listed, so longer bonds may be left out.", "The remaining notes are on the crystal's structure and ground state.", "The gap in r²SCAN is typically 20 to 30% too narrow, by our tests."], "caution": "Some of these results are doubtful; see the notes after them.", "structure": {"cell": {"a": 5.701, "b": 29.168, "c": 5.722}, "sites": [["Ba", "8c", 0, 0.0677, 0], ["Ba", "8c", 0, 0.2016, 0.0016], ["Ti", "4a", 0, 0, 0.4855], ["Ti", "8c", 0, 0.1374, 0.4879], ["O", "8c", 0, 0.068, 0.5158], ["O", "8c", 0, 0.2036, 0.5152], ["O", "8d", 0.244, 0, 0.2691], ["O", "16e", 0.2446, 0.1369, 0.2669]], "relaxed_in": "r²SCAN", "starting_structure": "a calculated one from the Materials Project"}, "values": {"host_band_gap_eV": 4.97, "stable_charges": null, "transition_levels": [{"charges": "+1/0", "above_valence_band_eV": null, "below_conduction_band_eV": null}, {"charges": "0/-1", "above_valence_band_eV": null, "below_conduction_band_eV": null}]}, "ground_state": {"method": "r²SCAN", "program": "our DFT code", "energy_above_hull_meV_per_atom": 3, "magnetic_order": "none"}, "notes_on_the_results": {"notes": ["Charges from +1 to −1 were calculated, in a supercell of 85 atoms whose images lie 9.0 Å apart. There, at one mean-value k-point, away from Γ, VASP relaxed ten defect structures with PBEsol, and then, with r²SCAN, the best at each charge that the defect held. A relaxation stops, often at its first step in the second functional, once it is predicted to gain under 4 meV more in the first or 8 meV in the second, and that gain is counted. One that runs out of steps may have up to 50 meV left. The size correction (after Kumagai and Oba) uses a static permittivity of 29 to 44 by axis. Of two sites it is on the one that is lowest at a charge of −1, by 0.56 eV in PBEsol. Its other charges were started only there, and on another site its levels may differ.", "The study in r²SCAN has these doubts. A hole traps itself beside it by 0.50 eV, and in the perfect crystal by 0.42 eV, so the defect hardly binds it, and the energy and levels at a charge of 0 aren't counted. The hybrid ran only on its structures, so a level beside a charge of 0 isn't settled here either.", "As the Fermi level rises through the gap, the defect's charge seems to go from +1 to 0, then −1. (+1/0) isn't settled, and came out 1.00 eV above the valence-band top and 3.98 eV below the conduction-band bottom. (0/−1) isn't settled, and came out 1.29 eV above the valence-band top and 3.69 eV below the conduction-band bottom.", "Counting from the valence-band top, the study from r²SCAN's energies, in HSE06's gap of 3.8 eV, has (+1/0) unsettled at 0.11 eV; (0/−1) at 0.50 eV. That puts (0/−1) 3.34 eV below HSE06's conduction-band bottom. That study's energy at a charge of 0 isn't plain r²SCAN's, whose self-interaction tends to spread a carrier. The trapped hole's energy is taken from its orbital, as calculated in the same structure without that carrier. Not all of that study's levels are settled.", "At a charge of −1, it has 9 O at 2.76 to 2.98 Å and 1 Ti at 3.34 Å, where Ba had 9 O at 2.73 to 2.94 Å and 1 Ti at 3.35 Å. At a charge of 0, with one unpaired electron and 85% of the atoms' spin on two O, it has 9 O at 2.76 to 2.98 Å and 1 Ti at 3.31 Å, where Ba had 9 O at 2.73 to 2.94 Å and 1 Ti at 3.35 Å. At a charge of +1, it has 8 O at 2.57 to 2.89 Å, where Ba had 9 O at 2.73 to 2.94 Å (of which 1 O is now 3.32 Å away), and lies 0.3 Å off the site, and 2 O atoms have moved 0.6 to 0.7 Å off their sites, and two O have formed a bond of 1.53 Å.", "At a charge of +1, DD-RSH-CAM leaves a force of 1.5 eV/Å, net of any in the perfect cell, on an atom, so that state might gain up to some tenths of an eV by relaxing. With self-interaction taken out, the study in r²SCAN traps a hole 0.50 eV from the valence-band top, at a charge of 0. Methods can differ by half an eV or more on such a carrier, even on one structure."]}, "run_times": {"this_property": ["Our DFT code, r²SCAN DFPT permittivity and Born charges with their ground state (17 atoms, 60 k-points, further k-points of its own for the field's response): 18 s on 16 vCPUs (AMD EPYC).", "Our DFT code, RPA@r²SCAN dielectric matrix at one q-point with its ground state (17 atoms, 9 k-points, 992 empty bands, 150 eV screening cutoff): 58 s on 16 vCPUs (AMD EPYC).", "Our DFT code, DD-RSH-CAM single point (17 atoms, 49 k-points): 92 s on 16 vCPUs (AMD EPYC).", "Our DFT code, DD-RSH-CAM's screened stand-in single point with band energies (17 atoms, 49 k-points, bands at 4 k-points): 2.6 min on 16 vCPUs (AMD EPYC).", "Our DFT code, r²SCAN single point (17 atoms, 40 k-points): 17 s on 4 vCPUs (AMD EPYC).", "Our DFT code, HSE06 single point with band energies (17 atoms, 49 k-points, bands at 4 k-points): 2.2 min on 16 vCPUs (AMD EPYC).", "Our DFT code, r²SCAN single point with band energies (17 atoms, 81 k-points, bands at 4 k-points): 24 s on 4 vCPUs (AMD EPYC).", "Our DFT code, r²SCAN DFPT Γ-point phonons, permittivity and Born charges with their ground state (17 atoms, 60 k-points, further k-points of its own for the field's response): 45 s on 16 vCPUs (AMD EPYC).", "pydefect, finite-size charge corrections, 20 runs: 2 to 5 s each on 4 vCPUs (AMD EPYC), summing to 67 s.", "Its runs, timed or not, include those on the perfect crystal, and the semilocal search for the defect's structures."]}}